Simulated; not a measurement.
{"material": "amorphous SiO₂/largely crystalline HfO₂ with an oxide layer of 50% Ho and 50% W", "family": "dipole layers between amorphous silica and largely crystalline hafnia", "design": {"dopant": "W", "codopant": "Ho", "share": 50}, "added_cations_1e14_per_cm2": {"Ho": 3.63, "W": 3.63}, "method": "Learned potentials made this structure. NEP89 quenched the two films, and PET-MAD relaxed them, and then, with every mass set to 25 u, melted the middle of the stack at 5000 K, held it at 3200 K for 4.5 ps, cooled it to 1400 K in 9 ps and then to 100 K, and relaxed it. r²SCAN in our DFT code at 500 eV (PAW, Γ point, dipole correction) then relaxed it for up to 12 steps, towards 0.12 eV/Å. Atoms tagged 0 stayed where the potentials put them, and those tagged 2 moved as one body. The undoped stacks' and crystalline oxides' values were calculated beforehand in our DFT code, with the same PAW files. A threshold shift is the vacuum step of a blank, which is the same stack with a layer of HfO₂, less this stack's. The learned potential is poor for open 4f shells, so it melted Y in place of Ho, and only the DFT relaxation tells the two apart. There Ho is trivalent, with its 4f electrons held in the core, so their levels are left out of the gap.", "check_against_measurements": "This method missed its check: for six elements, differences between mean shifts were 0.32 V off, where 0.25 was allowed and predicting no change gives 0.44. That supports a large change's direction, and not its size. The other quantities are unchecked. No measured shift was compared for Ho. No measured shift was compared for W.", "limits": "There is no silicon channel, gate metal or fixed charge, and the layer was put at the interface by hand. The potentials have no explicit long-range electrostatics. PET-MAD's energies favour large dipoles more than r²SCAN's do, so it probably exaggerates differences between layers. The slab's free faces can set its gap. The melt's height is fixed by an assumed volume for each oxide, which the added thickness mostly repeats.", "note": "This is one small glass. Its step scatters from glass to glass by 0.6 to 1.2 V, depending on the layer, so only the mean of many is a prediction. A state's shares are as our DFT code divides it among the atoms, and another division would give other shares.", "caution": "Some of these results are doubtful; see the notes after them.", "zero_of_the_shifts": "The blank only adds HfO₂ to HfO₂, which should shift nothing, yet its vacuum step lies 0.26 ± 0.05 V from that of the stack with no layer, for an unknown cause. So the zero of these shifts is unsure by about that much, and those from the blank were mostly more negative than the measured ones. This layer's mean shift is negative from the blank and positive from the stack with no layer, so the calculation doesn't show which way it moves a threshold.", "threshold_shift_of_all_cells_V": {"mean": -0.226, "standard_error": 0.082, "cells": 126, "mean_from_the_stack_with_no_layer": 0.037}, "r2SCAN": {"vacuum_step_hafnia_less_silica_eV": -2.238, "slab_gap_eV": 2.466, "highest_filled_state_shares": {"Si": 0.03, "O": 0.96, "Hf": 0.0, "W": 0.0, "Ho": 0.01}, "lowest_empty_state_shares": {"Si": 0.0, "O": 0.37, "Hf": 0.03, "W": 0.58, "Ho": 0.01}, "threshold_shift_V": 0.712, "largest_force_left_eV_per_angstrom": 0.542, "dopants": {"Ho": {"effective_coordination_number": 4.76, "oxygen_bond_angstrom": 2.219, "share_of_its_oxygens_on_Si": 0.35, "share_of_its_oxygens_on_Hf": 0.35}, "W": {"effective_coordination_number": 4.08, "oxygen_bond_angstrom": 1.812, "share_of_its_oxygens_on_Si": 0.0, "share_of_its_oxygens_on_Hf": 0.56}}, "Si_O_Si_bridges": 45, "oxygens_on_one_Si": 6, "O_O_bonds": 0}, "structure_from_the_learned_potentials": {"cell_angstrom": [10.5, 10.5, 30.0], "elements": "Si Si O O Si O Si O Si Si O O O O O O Si O O Si O O Si O O O O O Si O O O O Si O O Si Si O O Si O Si Si O O Si Si O O O O O O Si O O O O O O O Si O O Si O Si Si O O Si O O O Hf Hf O Hf Hf O Hf Hf O O O O O O Hf O O O O O O O O O Hf Hf O O O Hf Hf O O O Hf O O O O Hf O Hf O O Hf Hf O Hf Hf Hf Hf O O O O O Hf O Hf O O O O O Hf O O O Hf W O Ho Ho W Ho O O O O O O O O O O O O O Ho W O O O O W", "tags": "10101111000111100010000110110000000110011110001110101001110001100001000111221222111212212211122122212112111212222121112212112121112222112121112211111111111111111111111111", "positions_angstrom": [[0.364, 3.555, 12.024], [3.743, 7.962, 6.172], [7.368, 8.29, 12.107], [6.683, 7.696, 8.067], [8.652, 7.289, 12.021], [1.166, 7.68, 9.545], [6.93, 9.81, 11.743], [2.714, 5.611, 9.214], [7.82, 4.75, 7.225], [2.595, 2.684, 7.502], [5.491, 1.182, 6.339], [2.944, 0.229, 12.75], [6.883, 4.086, 11.624], [4.468, 2.291, 13.084], [5.519, 7.001, 18.814], [7.615, 5.301, 8.744], [2.109, 6.927, 8.482], [10.08, 1.79, 8.338], [6.095, 6.402, 10.54], [6.416, 6.373, 8.952], [4.412, 10.348, 8.301], [3.906, 3.559, 7.821], [4.159, 0.345, 6.764], [6.341, 9.831, 10.211], [5.716, 10.396, 12.671], [9.396, 4.462, 7.062], [8.089, 7.654, 19.259], [4.418, 1.015, 10.71], [6.806, 7.455, 6.456], [1.114, 6.364, 7.35], [6.284, 1.548, 8.835], [2.072, 2.208, 8.938], [2.573, 7.153, 5.32], [4.028, 4.717, 8.942], [5.128, 5.672, 8.289], [0.427, 3.615, 10.385], [10.07, 8.034, 9.608], [6.64, 1.864, 7.27], [7.368, 5.939, 6.2], [1.409, 2.424, 12.686], [1.56, 0.862, 13.349], [1.117, 4.884, 12.59], [9.871, 0.039, 11.537], [9.496, 8.738, 6.527], [3.752, 9.564, 5.872], [1.523, 3.654, 6.828], [4.409, 0.868, 12.354], [0.554, 2.209, 9.554], [4.544, 4.211, 10.4], [0.493, 5.216, 5.132], [8.38, 5.836, 12.82], [6.892, 3.44, 6.992], [7.257, 3.868, 14.259], [9.544, 8.254, 8.089], [1.056, 6.641, 5.758], [9.111, 7.009, 10.45], [9.973, 9.384, 10.44], [0.096, 1.241, 10.738], [3.296, 7.754, 7.737], [2.926, 1.389, 6.611], [8.011, 1.134, 6.872], [9.881, 7.788, 12.885], [5.601, 5.06, 11.372], [10.473, 7.84, 5.575], [5.292, 7.533, 5.84], [9.605, 1.288, 6.844], [10.063, 10.273, 6.462], [5.341, 0.418, 9.527], [0.107, 3.94, 6.124], [7.954, 8.522, 5.985], [10.096, 2.412, 5.736], [7.924, 4.232, 12.853], [3.426, 9.442, 20.928], [0.838, 0.53, 19.127], [2.022, 4.132, 23.051], [8.742, 0.631, 24.433], [4.371, 0.788, 20.797], [4.74, 7.636, 22.857], [3.495, 0.633, 24.442], [6.156, 2.382, 23.332], [3.643, 0.316, 18.658], [1.919, 9.407, 19.55], [9.895, 4.019, 20.726], [9.992, 4.135, 22.846], [4.209, 0.317, 16.093], [9.991, 0.634, 22.85], [4.791, 2.386, 24.809], [6.0, 9.12, 21.043], [4.741, 0.637, 22.854], [0.908, 5.883, 23.332], [0.413, 4.722, 19.037], [5.932, 5.96, 21.126], [0.601, 2.416, 21.2], [9.99, 7.634, 22.847], [2.021, 7.635, 23.052], [4.73, 5.3, 16.71], [10.039, 2.386, 24.807], [7.599, 9.384, 24.856], [7.598, 5.879, 24.861], [7.318, 9.504, 19.526], [6.156, 9.383, 23.334], [9.712, 9.386, 16.585], [3.263, 4.586, 18.889], [2.348, 2.383, 24.868], [9.65, 7.601, 20.743], [9.963, 0.713, 20.681], [3.379, 2.432, 20.669], [2.349, 9.384, 24.867], [8.648, 5.743, 20.759], [3.493, 7.633, 24.444], [7.27, 0.633, 23.041], [4.741, 4.14, 22.857], [2.021, 0.633, 23.054], [6.397, 1.931, 17.238], [0.908, 2.383, 23.336], [8.603, 2.38, 21.098], [7.194, 5.728, 19.336], [9.925, 6.681, 17.239], [10.04, 9.379, 24.807], [8.744, 7.629, 24.433], [7.242, 2.345, 19.657], [7.597, 2.38, 24.855], [4.582, 7.569, 20.78], [1.859, 5.992, 19.6], [0.907, 9.382, 23.335], [9.626, 4.745, 17.336], [7.271, 4.133, 23.042], [1.222, 3.224, 17.164], [5.872, 2.423, 21.255], [3.204, 7.638, 19.129], [7.267, 7.631, 23.049], [3.493, 4.133, 24.443], [10.04, 5.88, 24.804], [8.744, 4.13, 24.431], [8.442, 0.686, 19.195], [5.913, 0.724, 19.485], [4.79, 5.884, 24.818], [0.704, 9.417, 21.205], [2.348, 5.884, 24.863], [4.462, 4.099, 20.694], [0.634, 5.932, 21.238], [3.346, 5.882, 21.03], [4.792, 9.386, 24.813], [6.154, 5.881, 23.34], [5.214, 0.524, 17.5], [7.608, 5.248, 17.304], [1.999, 0.933, 16.96], [3.24, 4.002, 13.076], [0.395, 8.173, 16.808], [10.494, 6.094, 14.038], [8.612, 3.757, 18.991], [1.831, 9.209, 17.417], [1.569, 1.021, 14.936], [8.748, 9.423, 20.965], [9.884, 4.568, 15.468], [4.314, 8.032, 16.374], [4.79, 5.395, 12.694], [9.336, 3.442, 12.559], [6.262, 9.59, 17.6], [8.287, 0.233, 11.869], [3.819, 2.658, 17.092], [0.27, 10.493, 12.879], [0.612, 7.746, 19.245], [6.375, 3.902, 16.134], [2.767, 4.086, 16.981], [2.777, 4.403, 15.212], [0.974, 7.7, 15.216], [5.972, 4.032, 19.286], [2.296, 6.136, 17.296], [4.124, 6.823, 17.521]]}, "structure_after_r2SCAN": {"cell_angstrom": [10.5, 10.5, 30.0], "elements": "Si Si O O Si O Si O Si Si O O O O O O Si O O Si O O Si O O O O O Si O O O O Si O O Si Si O O Si O Si Si O O Si Si O O O O O O Si O O O O O O O Si O O Si O Si Si O O Si O O O Hf Hf O Hf Hf O Hf Hf O O O O O O Hf O O O O O O O O O Hf Hf O O O Hf Hf O O O Hf O O O O Hf O Hf O O Hf Hf O Hf Hf Hf Hf O O O O O Hf O Hf O O O O O Hf O O O Hf W O Ho Ho W Ho O O O O O O O O O O O O O Ho W O O O O W", "tags": "10101111000111100010000110110000000110011110001110101001110001100001000111221222111212212211122122212112111212222121112212112121112222112121112211111111111111111111111111", "positions_angstrom": [[0.461, 3.752, 11.87], [3.743, 7.962, 6.172], [7.441, 8.389, 12.174], [6.683, 7.696, 8.067], [8.748, 7.414, 12.06], [1.19, 7.717, 9.539], [6.96, 9.882, 11.743], [2.713, 5.61, 9.218], [7.82, 4.75, 7.225], [2.595, 2.684, 7.502], [5.491, 1.182, 6.339], [2.979, 0.336, 12.684], [7.008, 4.2, 11.574], [4.481, 2.42, 12.973], [6.11, 7.636, 18.411], [7.615, 5.301, 8.744], [2.109, 6.927, 8.482], [10.08, 1.79, 8.338], [6.116, 6.478, 10.531], [6.416, 6.373, 8.952], [4.412, 10.348, 8.301], [3.906, 3.559, 7.821], [4.159, 0.345, 6.764], [6.347, 9.833, 10.221], [5.75, 10.507, 12.655], [9.396, 4.462, 7.062], [8.738, 8.24, 18.861], [4.437, 1.06, 10.666], [6.806, 7.455, 6.456], [1.114, 6.364, 7.35], [6.284, 1.548, 8.835], [2.072, 2.208, 8.938], [2.573, 7.153, 5.32], [4.028, 4.717, 8.942], [5.128, 5.672, 8.289], [0.456, 3.75, 10.23], [10.109, 8.126, 9.604], [6.64, 1.864, 7.27], [7.368, 5.939, 6.2], [1.518, 2.608, 12.503], [1.634, 1.073, 13.223], [1.244, 5.083, 12.391], [9.907, 0.159, 11.519], [9.496, 8.738, 6.527], [3.752, 9.564, 5.872], [1.523, 3.654, 6.828], [4.447, 0.97, 12.3], [0.55, 2.286, 9.513], [4.562, 4.289, 10.445], [0.493, 5.216, 5.132], [8.496, 5.978, 12.811], [6.892, 3.44, 6.992], [7.493, 3.967, 14.177], [9.544, 8.254, 8.089], [1.056, 6.641, 5.758], [9.15, 7.142, 10.478], [10.081, 9.508, 10.412], [0.073, 1.396, 10.738], [3.296, 7.754, 7.737], [2.926, 1.389, 6.611], [8.011, 1.134, 6.872], [10.014, 7.953, 12.86], [5.695, 5.132, 11.369], [10.473, 7.84, 5.575], [5.292, 7.533, 5.84], [9.605, 1.288, 6.844], [10.063, 10.273, 6.462], [5.353, 0.416, 9.515], [0.107, 3.94, 6.124], [7.954, 8.522, 5.985], [10.096, 2.412, 5.736], [8.099, 4.387, 12.763], [4.059, 10.088, 20.52], [1.478, 1.152, 18.74], [2.675, 4.748, 22.643], [9.394, 1.247, 24.025], [4.979, 1.428, 20.41], [5.393, 8.253, 22.449], [4.148, 1.249, 24.034], [6.809, 2.999, 22.924], [4.292, 1.004, 18.269], [2.518, 10.003, 19.151], [10.503, 4.643, 20.326], [10.645, 4.751, 22.439], [4.833, 1.078, 15.75], [10.644, 1.25, 22.442], [5.444, 3.002, 24.401], [6.673, 9.665, 20.646], [5.394, 1.253, 22.447], [1.561, 6.499, 22.924], [0.983, 5.347, 18.601], [6.548, 6.561, 20.734], [1.228, 3.047, 20.791], [10.642, 8.25, 22.44], [2.674, 8.251, 22.644], [5.207, 6.138, 16.129], [10.692, 3.002, 24.399], [8.252, 10.0, 24.448], [8.251, 6.495, 24.454], [7.981, 10.095, 19.12], [6.808, 9.999, 22.926], [10.275, 9.859, 16.314], [3.834, 5.221, 18.399], [3.001, 3.0, 24.46], [10.278, 8.201, 20.338], [10.589, 1.343, 20.267], [3.994, 3.078, 20.274], [3.002, 10.0, 24.459], [9.263, 6.362, 20.415], [4.146, 8.249, 24.036], [7.923, 1.249, 22.633], [5.394, 4.757, 22.449], [2.674, 1.249, 22.646], [6.95, 2.577, 17.056], [1.561, 2.999, 22.928], [9.232, 2.984, 20.685], [7.798, 6.353, 18.982], [10.666, 7.126, 16.495], [10.693, 9.996, 24.399], [9.397, 8.246, 24.026], [7.832, 2.942, 19.258], [8.25, 2.997, 24.448], [5.203, 8.2, 20.382], [2.455, 6.604, 19.167], [1.56, 9.998, 22.928], [10.096, 5.307, 16.948], [7.924, 4.749, 22.634], [1.921, 3.728, 16.862], [6.491, 3.045, 20.842], [3.803, 8.283, 18.779], [7.92, 8.247, 22.641], [4.146, 4.749, 24.035], [10.692, 6.497, 24.396], [9.397, 4.747, 24.024], [9.078, 1.31, 18.788], [6.558, 1.245, 19.153], [5.443, 6.5, 24.411], [1.341, 9.991, 20.797], [3.0, 6.5, 24.455], [5.065, 4.742, 20.286], [1.269, 6.547, 20.827], [3.965, 6.491, 20.599], [5.445, 10.002, 24.405], [6.806, 6.497, 22.932], [5.86, 1.096, 17.15], [8.132, 5.912, 16.954], [2.613, 1.554, 16.624], [3.322, 4.163, 12.908], [1.066, 8.742, 16.349], [11.063, 6.478, 13.948], [9.142, 4.429, 18.665], [2.443, 9.841, 17.037], [1.75, 1.374, 14.79], [9.399, 10.043, 20.553], [10.289, 4.836, 15.162], [4.899, 8.894, 16.102], [4.935, 5.478, 12.718], [9.465, 3.576, 12.431], [6.958, 10.198, 17.182], [8.316, 0.309, 11.828], [4.481, 3.616, 16.209], [0.308, 10.701, 12.871], [1.186, 8.327, 18.79], [6.715, 4.514, 15.965], [3.25, 4.839, 16.507], [2.734, 5.314, 14.835], [1.581, 8.436, 14.706], [6.53, 4.657, 18.853], [2.865, 6.918, 16.93], [4.711, 7.56, 17.114]]}, "notes_on_the_results": {"known_limit": "Where our DFT code holds a lanthanide's 4f shell in the core, it uses pslibrary's PAW files with an added f projector. That projector was set by agreement with VASP, so a repeat in VASP isn't wholly independent. "}, "run_times": ["melt and quench of 2 cells with the learned potential PET-MAD, 64 runs (170 atoms): 2,266 to 6,085 s each on 4 vCPUs (AMD EPYC, Intel Xeon).", "r²SCAN relaxation in our DFT code, 127 runs (170 atoms): 151 to 2,371 s each on 16 vCPUs (AMD EPYC, Intel Xeon).", "HSE06 single point in our DFT code, 4 runs (170 atoms): 523 to 592 s each on 16 vCPUs (AMD EPYC)."]}